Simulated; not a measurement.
{"formula": "CaBiO(PO4)", "space_group": "P-1", "property": "relaxed structure and formation energy", "method": {"name": "r²SCAN", "program": "dft", "known_error": "On oxides and halides in our tests, it missed measured formation enthalpies by 0.07 eV per atom and volumes by 1% on average. Its competing phases and elements may have used any of our builds. Put on one zero, their energies agreed within 0.13 meV per atom in nine of ten, but about one magnetic run in fifty ended in another state."}, "notes": ["A learned potential took the relaxation's first steps, and DFT finished it. No distortion of lower symmetry was looked for, except any that an order of spins or orbitals brings, so the crystal may be unstable against one.", "The values with spin–orbit coupling rest on a further run, with no atom moved. All the others leave it out. In our tests on four compounds of Pb, formation energies lay 0.12 eV per atom below measured enthalpies on average without the coupling, and 0.03 below with it.", "The hull is built from a list of measured and predicted phases of these elements, in the same method. Most of those were relaxed by a learned potential and then loosely by DFT, which in a few left the potential's cell as it was.", "Without spin–orbit coupling, which lowers free atoms of Tl, Pb, Bi and Po, the cohesive energy is too high.", "A label such as O1 counts that element's sites, in the structure's order.", "The formation energy is relative to fcc Ca, rhombohedral Bi, black P (measured enthalpies usually start from red P or else from white P, which lies higher) and O₂ molecules.", "Our list of phases has no other structure of this formula, so none was compared.", "With spin–orbit coupling a gap in r²SCAN is usually too narrow, so it needn't be nearer the real one than the gap without."], "structure": {"cell": {"a": 5.569, "b": 6.676, "c": 6.923, "alpha": 106.25, "beta": 108.14, "gamma": 101.09}, "sites": [["Ca", "2i", 0.1677, 0.1047, 0.3208], ["Bi", "2i", 0.3918, 0.7286, 0.9488], ["P", "2i", 0.2009, 0.6671, 0.3808], ["O", "2i", 0.0202, 0.2307, 0.6075], ["O", "2i", 0.0869, 0.4234, 0.2302], ["O", "2i", 0.2484, 0.9991, 0.9628], ["O", "2i", 0.3775, 0.8036, 0.2984], ["O", "2i", 0.39, 0.6886, 0.6078]], "relaxed_in": "r²SCAN", "before_relaxation": {"source": "a guess, made by putting other elements into another crystal's structure, and relaxing or resizing it with learned potentials", "space_group": "P-1", "cell": {"a": 5.589, "b": 6.675, "c": 6.91, "alpha": 105.64, "beta": 108.47, "gamma": 101.33}, "sites": [["Ca", "2i", 0.1688, 0.1063, 0.3232], ["Bi", "2i", 0.3925, 0.7294, 0.9515], ["P", "2i", 0.2014, 0.6674, 0.3827], ["O", "2i", 0.0174, 0.229, 0.6056], ["O", "2i", 0.0855, 0.425, 0.2319], ["O", "2i", 0.2473, 0.998, 0.9607], ["O", "2i", 0.3787, 0.8047, 0.3007], ["O", "2i", 0.391, 0.6865, 0.6098]]}}, "values": {"formation_energy_eV_per_atom": -2.52, "energy_above_hull_meV_per_atom": 0, "cohesive_energy_eV_per_atom": 5.26, "band_gap_eV": 4.12, "gap_is_direct": false, "least_direct_gap_eV": 4.24, "density_g_per_cm3": 5.35, "volume_Å3_per_atom": 13.97, "magnetic_order": "none", "formation_energy_with_spin_orbit_eV_per_atom": -2.464, "band_gap_with_spin_orbit_eV": 3.78, "least_direct_gap_with_spin_orbit_eV": 3.84, "dimensions_of_bonding": 3, "is_polar": false, "nearest_neighbours_Å": {"P–O": 1.53, "Bi–O": 2.1, "Ca–O": 2.34}, "neighbours": {"Ca": "8 O at 2.34 to 2.84 Å", "Bi": "5 O at 2.10 to 2.42 Å", "P": "4 O (1 at 1.53, 2 at 1.54 and 1 at 1.55 Å)", "O1": "1 P at 1.53 Å and 2 Ca at 2.38 and 2.53 Å", "O2 and O5": "1 P at 1.54 Å, 1 Bi at 2.30 to 2.42 Å and 1 Ca at 2.40 to 2.46 Å", "O3": "2 Bi at 2.10 and 2.22 Å and 2 Ca at 2.34 and 2.58 Å", "O4": "1 P at 1.55 Å, 1 Bi at 2.36 Å and 2 Ca at 2.50 and 2.84 Å"}, "shortest_distances_of_other_pairs_Å": {"Ca–P": 3.1, "Bi–Bi": 3.38, "Ca–Bi": 3.65, "Ca–Ca": 3.93}, "lowest_mixture_of_other_formulas": [{"formula": "Ca4BiO(PO4)3", "space_group": "P2_1/m", "share_of_atoms": 0.612, "formation_energy_eV_per_atom": -2.902, "structure_is_by_analogy": true}, {"formula": "CaBi6O4(PO4)4", "space_group": "P-1", "share_of_atoms": 0.262, "formation_energy_eV_per_atom": -2.101, "structure_is_from": "the Materials Project"}, {"formula": "Bi24O33(PO4)2", "space_group": "P222", "share_of_atoms": 0.126, "formation_energy_eV_per_atom": -1.444, "structure_is_by_analogy": true}], "energy_above_that_mixture_meV_per_atom": -12}, "notes_on_the_results": {"notes": ["Through its 8 O, Ca shares edges with 3 Ca, 3 Bi and 2 P, and corners with 2 Bi and 2 P. Through its 5 O, Bi shares edges with 3 Ca and 1 Bi, and corners with 2 Ca and 3 P. Through its 4 O, P shares edges with 2 Ca, and corners with 2 Ca and 3 Bi.", "The relaxed crystal is itself among the listed phases, one built by analogy with a form of CaBiAsO₅.", "No moments survive from a start with parallel spins.", "The band gap is indirect, from the zone-boundary point k = (0.5, 0, −0.5) to a point near k = (0.4, 0.28, −0.31). The least direct gap lies at a point near k = (0.48, 0.19, −0.47). Here k is in the reciprocal axes of the conventional cell.", "Without spin–orbit coupling, a wide gap in r²SCAN of an oxide of Bi is typically within about 10% of the measured edge of absorption."]}, "run_times": {"relaxation_and_ground_state": ["The learned potential PET-MAD, first guess at the structure, which DFT may not use (16 atoms): 14 s on 4 vCPUs (AMD EPYC).", "r²SCAN single point, 2 runs (16 atoms): 10 s (48 k-points, spin-polarised) and 12 s (200 k-points) on 16 vCPUs (AMD EPYC).", "r²SCAN single point (16 atoms, 36 k-points): 12 s on 4 vCPUs (AMD EPYC).", "r²SCAN relaxation (16 atoms, 48 k-points, 7 steps): 10 s on 16 vCPUs (AMD EPYC).", "r²SCAN single point with band energies, 2 runs (16 atoms, 48 k-points): 10 s (bands at 176 k-points) and 10 s (bands at 61 k-points) on 16 vCPUs (AMD EPYC).", "r²SCAN single point with band energies (16 atoms, 48 k-points, bands at 15 k-points): 14 s on 4 vCPUs (AMD EPYC).", "r²SCAN+SOC single point with band energies, 2 runs (16 atoms, 36 k-points): 16 s (bands at 15 k-points) and 17 s (with a search for the band edges over many further k-points) on 16 vCPUs (AMD EPYC).", "Together these used 25 vCPU-minutes."]}}